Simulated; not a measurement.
{"formula": "Ba3RhAu", "space_group": "P2_1/m", "property": "electric field gradients and quadrupole couplings", "method": {"name": "r²SCAN", "program": "dft", "known_error": "These runs use's own PAW data, which differ from the ground state's."}, "notes": ["The gradients are for atoms at rest. Vzz is the tensor's principal value of largest size. A coupling is the size of eQVzz/h, for the isotope's tabulated quadrupole moment Q (Stone, IAEA, INDC(NDS)-0833, 2021). A site's number counts its element's sites in the structure's order.", "Spin–orbit coupling is left out, which can move the gradients at and beside Au. In our tests it moved some heavy elements' by next to nothing, and Bi's in Bi₂Se₃ by over half."], "caution": "Some of these results are doubtful; see the notes after them.", "values": {"sites": {"Ba1": {"Vzz_1e21_V_per_m2": 3.35, "asymmetry": 0.78, "isotope": "137Ba", "quadrupole_coupling_size_MHz": 19.1, "highest_NQR_line_MHz": 10.5}, "Ba2": {"Vzz_1e21_V_per_m2": -1.7, "asymmetry": 0.67, "isotope": "137Ba", "quadrupole_coupling_size_MHz": 9.68, "highest_NQR_line_MHz": 5.19}, "Ba3": {"Vzz_1e21_V_per_m2": 3.77, "asymmetry": 0.12, "isotope": "137Ba", "quadrupole_coupling_size_MHz": 21.5, "highest_NQR_line_MHz": 10.8}, "Rh": {"Vzz_1e21_V_per_m2": 3.26, "asymmetry": 0.02}, "Au": {"Vzz_1e21_V_per_m2": -5.86, "asymmetry": 0.98, "isotope": "197Au", "quadrupole_coupling_size_MHz": 77.4, "highest_NQR_line_MHz": 44.5}}}, "structure": {"cell": {"a": 9.309, "b": 4.418, "c": 9.603, "beta": 103.23}, "sites": [["Ba", "2e", 0.0666, 0.25, 0.3379], ["Ba", "2e", 0.2521, 0.25, 0.977], ["Ba", "2e", 0.6076, 0.25, 0.3604], ["Rh", "2e", 0.1828, 0.25, 0.6874], ["Au", "2e", 0.6783, 0.25, 0.7387]], "relaxed_in": "r²SCAN", "starting_structure": "a calculated one from the Alexandria database"}, "ground_state": {"method": "r²SCAN", "program": "dft", "energy_above_hull_meV_per_atom": 33, "magnetic_order": "none"}, "notes_on_the_results": {"notes": ["By Löwdin's projections in the DFT code, Au's d orbitals hold 9.75 electrons, and dxy + dx²−y² − (dxz + dyz)/2 − dz² is +0.01, with z along the axis of Vzz. These counts move charge from anions to cations, so they compare only between sites with like neighbours, and to about 0.03 electron. A positive imbalance makes Vzz more positive, but uneven p orbitals, which aren't counted, often outweigh it.", "The gradient at Au is less sure than the known error says. Those of linear gold(I) were 11 to 38% too small, and those of square-planar gold(III) up to 1.9 mm/s off, most of all where the measured one is near zero.", "At Ba1, Ba2, Ba3 and Rh, a coarser mesh of k-points may change the gradient by up to a quarter, or by 0.04 × 10²¹ V/m² where it is small.", "Where the asymmetry is near 1, Vzz's sign and axis say little."]}, "run_times": {"this_property": ["r²SCAN single point with electric field gradients (10 atoms, 1,078 k-points): 72 s on 16 vCPUs (Intel Xeon).", "r²SCAN single point with electric field gradients on a coarser k-mesh as a check (10 atoms, 480 k-points): 94 s on 4 vCPUs (Intel Xeon).", "r²SCAN single point (10 atoms, 240 k-points): 26 s on 16 vCPUs (AMD EPYC).", "Together these used 32 vCPU-minutes."]}}